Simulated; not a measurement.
{"title": "the first reaction of H₂O₂ near the Ge–Si back bond of (*Si)₂(*SiH)GeH, on Si(100)-(2×1), with one H on each dimer atom", "sort": "an etchant's first reaction at a bond", "process": "chemical etching, by neutral molecules or atoms in a vacuum, with no ions, light or solvent", "equation": "the surface + H₂O₂(g) → H₂O (near the surface, with no covalent bond to it) + O (on its neighbour Si41 and a further Si50), with the surface's Si41–Si50 parted", "notation": "A star marks an atom that is bound to the rest of the solid, a dot a dangling bond, and (g) one molecule or atom in the gas.", "surface": "Si(100)-(2×1), with one H on each dimer atom. Ge took the place of the reacting Si atom.", "molecules": ["H₂O₂, hydrogen peroxide"], "method": {"slab": "The slab was cut from the bulk crystal, with 7 atomic layers and an H-capped back. The lowest 2 layers and their H are held. For this record DFT relaxed all but the 32 held atoms of the slab's 80 (GeSi₅₅H₂₄), in a periodic cell of 10.87 by 10.87 Å at 90° (1.18 nm²) that is 25 Å high.", "dft": "Plane-wave PAW DFT, with a cutoff of 540 eV (around which the plane waves fade out), a 2×2 mesh of k-points shifted from Γ by 0.5 and 0.5 of a step, Gaussian smearing of 0.01 eV and a dipole correction. Each gas is one molecule in a box, at the same cutoff. Structures were converged on r²SCAN+rVV10's own forces, to 0.03 eV/Å unless a doubt says otherwise, by our optimiser, in which a learned potential only chooses the next point. Each energy is then a single point with a search for lower electronic states, magnetic ones included. The values in HSE06-D3(BJ), rev-vdW-DF2 and RPBE are such single points on r²SCAN+rVV10's structures, and not those methods' own minima or saddles. RPBE has no dispersion term, so can put a state that dispersion binds, as it does a large adsorbed molecule, far too high. The values on a finer k-mesh are single points on the same structures.", "search": "Paths were searched with the potential PET-MAD (PET-MAD-S 1.6, learned from r²SCAN without spin), with D3(BJ) added. From 5 choices of reacting atoms it relaxed 107 poses with the bonds half made, tried to climb from 20 of them to saddles, and drove the bonds from 10 other starts, and found 17 paths, repeats included. The choices were of these sorts: end on; side on. 4 of the lowest paths were then tried in DFT. The record gives one that runs downhill from the gas if there is one, and otherwise the lowest, preferring those without side reactions. Each saddle has a negative curvature in DFT, and was followed down on both sides. A lower path, or another reaction altogether, may exist. Any barrier between the gas and the path's start wasn't searched for in DFT. Beside those counts, a second search from 40 new starts, with another learned potential, offered DFT no further path. Paths that begin after some other reaction were refused.", "clusters": "A value “on a cluster” is the slab's in HSE06-D3(BJ), plus the named method's less HSE06-D3(BJ)'s on H20GeO2Si9, which is cut from each structure around the reacting atoms, with H on its 14 cut bonds. A gas is its own cluster. Those runs are the DFT code's, all-electron and scalar-relativistic, with the functionals in x2c-TZVPPall with added diffuse functions, and with no counterpoise correction. Whatever the cluster leaves out, such as most of a molecule's binding by dispersion, stays the hybrid's. As a test of the cut, the change from r²SCAN+rVV10 to HSE06-D3(BJ) in the reaction energy differs by 0.02 eV between cluster and slab, or 0% of that value.", "zero_point_terms": "They are harmonic, from the vibrations of 14 atoms at and around the reacting bonds, with all the others held.", "warnings": "The optimiser's points go through the program's interface for dynamics, which can warn of a trajectory's energy whenever the search jumps to an unrelated structure. A real change of electronic state at a given structure shows against its single point, and is then listed as a doubt."}, "known_errors": ["Where 17 saddles from the same search were set against experiments, mostly for small molecules on silicon and metals, r²SCAN+rVV10's energy from the gas was off by 0.38 eV on average (70% of their mean size), and too low in 16. Against seven measured activation energies of eliminations from silanes, halodisilanes and germanes in the gas, r²SCAN+rVV10 with zero-point terms was off by 0.18 eV on average (8%), and missed our mark on the changes between like reactions (0.28 eV off, or about 100% of their mean size). On those molecules ωB97M-V (7%) and CCSD(T) (5%) met our marks. The highest step of one atom's removal didn't predict the measured activation energies of eight whole etches of Si and SiO₂, and missed our mark. Three of those, all by halogens or their atoms, had a stage for which no path to a stable product was found, and the other five were off by 0.8 eV on average (about 80%).", "In a random 44 steps with a whole barrier, a harder search from another seed moved that by a mean 0.04 eV (3%), and lowered no highest saddle by over 0.05 eV, but in two it found only a barrier 0.3 or 0.5 eV (5 or 48%) higher. Of eight with a partial or stray path, it lowered one by 1.05 eV (75% of those barriers' mean). Of 11 with no barrier, it gave a saddle in one. ", "Energies are electronic ones, extrapolated to no smearing, with no zero-point, thermal or entropy terms and no spin–orbit coupling. They hold for this slab and coverage, and the slab's size wasn't varied for this case.", "Only this bond was searched, so the etchant may react more easily at another. "], "doubts": ["This is the flat monohydride, whereas a wafer that was last cleaned in HF is rougher and richer in H.", "Some of these results are doubtful; see the notes after them."], "reacting_bonds": {"mechanism_searched": "A search for the cleavage of just this bond found no path from the whole etchant and surface. So this one asked only for one O–O bond's parting beside it, and the equation tells what followed.", "how_the_search_began": "side on", "bonds_to_break": ["O81–O82"], "pairs_that_the_search_drew_together": ["Ge49–O81", "Si41–O82"], "bonds_free_to_break_or_stay": ["Ge49–Si41"]}, "outcome": "One saddle was found on the path.", "values": [{"quantity": "barrier", "definition": "The energy of the saddle less that of the path's start.", "eV": {"r²SCAN+rVV10": 0.74, "HSE06-D3(BJ)": 1.18, "rev-vdW-DF2": 0.58, "RPBE": 0.86, "ωB97M-V on a cluster": null, "r²SCAN+rVV10 on a finer k-mesh": 0.74}, "agreement": "The slab's 3 methods with dispersion span 0.60 eV, or 81% of r²SCAN+rVV10's value.", "zero_point_term_to_add_eV": {"r²SCAN+rVV10": -0.06}}, {"quantity": "saddle's energy from the gas", "definition": "The energy of the saddle less that of the reactants apart. It's negative where the saddle lies below the gas's level.", "eV": {"r²SCAN+rVV10": 0.45, "HSE06-D3(BJ)": 0.92, "rev-vdW-DF2": 0.32, "RPBE": 1.0, "ωB97M-V on a cluster": null, "r²SCAN+rVV10 on a finer k-mesh": 0.45}, "agreement": "The slab's 3 methods with dispersion agree on the sign, and span 0.60 eV, or 133% of r²SCAN+rVV10's value. RPBE, without dispersion, has the same sign as r²SCAN+rVV10.", "zero_point_term_to_add_eV": {"r²SCAN+rVV10": -0.03}}, {"quantity": "reverse barrier", "definition": "The energy of the saddle less that of the path's end.", "eV": {"r²SCAN+rVV10": 5.41, "HSE06-D3(BJ)": 5.72, "rev-vdW-DF2": 4.98, "RPBE": 4.95, "ωB97M-V on a cluster": null, "r²SCAN+rVV10 on a finer k-mesh": 5.41}, "agreement": "The slab's 3 methods with dispersion span 0.74 eV, or 14% of r²SCAN+rVV10's value.", "zero_point_term_to_add_eV": {"r²SCAN+rVV10": -0.08}}, {"quantity": "largest rise", "definition": "Each method's own largest rise from one state to a later one, between the reactants and the products, among the states that it calculated. In r²SCAN+rVV10 it's from the path's start to the saddle.", "eV": {"r²SCAN+rVV10": 0.74, "HSE06-D3(BJ)": 1.18, "rev-vdW-DF2": 0.58, "RPBE": 1.0, "ωB97M-V on a cluster": null, "r²SCAN+rVV10 on a finer k-mesh": 0.74}, "agreement": "The slab's 3 methods with dispersion span 0.60 eV, or 81% of r²SCAN+rVV10's value.", "zero_point_term_to_add_eV": {"r²SCAN+rVV10": -0.06}}, {"quantity": "adsorption energy", "definition": "The energy of the path's start less that of the reactants apart. It's negative where the gas binds, before it reacts. Only places near the reacting sites were searched.", "eV": {"r²SCAN+rVV10": -0.29, "HSE06-D3(BJ)": -0.25, "rev-vdW-DF2": -0.26, "RPBE": 0.14, "ωB97M-V on a cluster": -0.25, "r²SCAN+rVV10 on a finer k-mesh": -0.29}, "agreement": "The slab's 3 methods with dispersion agree on the sign, and span 0.04 eV, or 14% of r²SCAN+rVV10's value. RPBE, without dispersion, has the opposite sign to r²SCAN+rVV10.", "zero_point_term_to_add_eV": {"r²SCAN+rVV10": 0.03}}, {"quantity": "reaction energy", "definition": "The energy of the path's end less that of the reactants apart. It's negative where the step releases energy. The product is the minimum in which this path ends, and may not be the lowest.", "eV": {"r²SCAN+rVV10": -4.96, "HSE06-D3(BJ)": -4.79, "rev-vdW-DF2": -4.65, "RPBE": -3.95, "ωB97M-V on a cluster": -5.06, "r²SCAN+rVV10 on a finer k-mesh": -4.96}, "agreement": "The slab's 3 methods with dispersion agree on the sign, and span 0.31 eV, or 6% of r²SCAN+rVV10's value. RPBE, without dispersion, has the same sign as r²SCAN+rVV10.", "zero_point_term_to_add_eV": {"r²SCAN+rVV10": 0.05}}], "rate_constants": {"about": "log₁₀ of rates in s⁻¹ over one saddle at one site, by harmonic transition-state theory. Each takes its method's energies, and r²SCAN+rVV10's quantum vibrations of the atoms that the zero-point terms cover, with those under 50 cm⁻¹ raised to that. The spread is that of the methods with dispersion. It isn't the whole error, since tunnelling, other paths, anharmonic motion and the other atoms' entropy are left out. None is given where a barrier is too low for the theory, or from a molecule that the method binds by under 3kT. They haven't been checked against measurements, and aren't rates of growth or etching.", "tables": [{"of": "From the gas over the saddle. It's for a free site and an ideal gas at 1 Torr, and holds while adsorbed molecules mostly desorb again. None is given where they would mostly fill the site.", "rates": [{"celsius": 25, "log10_per_second": {"r²SCAN+rVV10": -5.5, "HSE06-D3(BJ)": -13.5, "rev-vdW-DF2": -3.4, "RPBE": -14.8}, "spread_in_decades": 10.1}, {"celsius": 250, "log10_per_second": {"r²SCAN+rVV10": -2.2, "HSE06-D3(BJ)": -6.8, "rev-vdW-DF2": -1.0, "RPBE": -7.5}, "spread_in_decades": 5.8}, {"celsius": 600, "log10_per_second": {"r²SCAN+rVV10": -0.2, "HSE06-D3(BJ)": -2.9, "rev-vdW-DF2": 0.5, "RPBE": -3.4}, "spread_in_decades": 3.4}]}, {"of": "From the path's start over the saddle. The molecule can desorb instead, so this doesn't rank gases by how readily they react.", "rates": [{"celsius": 25, "log10_per_second": {"r²SCAN+rVV10": 0.2, "HSE06-D3(BJ)": -7.2, "rev-vdW-DF2": 2.8, "RPBE": null}, "spread_in_decades": 10.0}, {"celsius": 250, "log10_per_second": {"r²SCAN+rVV10": 5.2, "HSE06-D3(BJ)": 1.0, "rev-vdW-DF2": 6.7, "RPBE": null}, "spread_in_decades": 5.7}, {"celsius": 600, "log10_per_second": {"r²SCAN+rVV10": 7.9, "HSE06-D3(BJ)": null, "rev-vdW-DF2": 8.8, "RPBE": null}}]}, {"of": "Backwards from the path's end over the saddle.", "rates": [{"celsius": 25, "log10_per_second": {"r²SCAN+rVV10": -77.6, "HSE06-D3(BJ)": -82.8, "rev-vdW-DF2": -70.3, "RPBE": -69.9}, "spread_in_decades": 12.5}, {"celsius": 250, "log10_per_second": {"r²SCAN+rVV10": -38.7, "HSE06-D3(BJ)": -41.7, "rev-vdW-DF2": -34.6, "RPBE": -34.3}, "spread_in_decades": 7.1}, {"celsius": 600, "log10_per_second": {"r²SCAN+rVV10": -18.0, "HSE06-D3(BJ)": -19.8, "rev-vdW-DF2": -15.5, "RPBE": -15.4}, "spread_in_decades": 4.3}]}]}, "notes": ["ωB97M-V on a cluster gave no energy for the saddle. A closed shell or a doublet on the cluster can't stand for the slab's spin."], "states": {"about": "All of these are r²SCAN+rVV10's, unless a key names another method. An atom's number is its place in the cell, and a bonded neighbour is any atom within about 1.3 times the sum of the covalent radii, which at a saddle can be a mere contact. Energies count from the surface before the step, with any arriving gas far away. An imaginary wavenumber is from DFT's curvature along a direction that the optimiser's model gave, so its size is a lower limit. Stiff vibrations are the harmonic ones above 1300 cm⁻¹, of the atoms around the reacting bonds alone. Bader's charges are left out where their basins were doubtful, and on a slab with covalent bonds between like atoms, where their signs can mislead. Löwdin's are on another scale, and are too positive by the electrons that their orbitals miss, as their mean shows. A slab's gap and edges are those of the whole thin slab at its k-points, surface states and underside included, so they aren't the material's own. Those points omit Γ, so they can overstate even the slab's gap, and serve only to compare states. Where a molecule has no bound empty level, its LUMO is a state of its box. The dipole is the whole cell's, and is positive where its positive end is on top.", "in_order": [{"state": "the surface before the step", "is": "a minimum", "lengths_Å": {"Ge49–Si41": 2.39}, "stiff_vibrations_per_cm": [2065, 2158, 2160], "bonded_neighbours_Å": {"Si41": "Si37 2.35, Si50 2.35, Si34 2.38, Ge49 2.39", "Ge49": "H73 1.54, Si48 2.39, Si41 2.39, Si52 2.45"}, "loewdin_charges_e": {"Si41": 0.04, "Ge49": 0.03, "mean of all atoms": 0.04}, "gap_eV": {"r²SCAN+rVV10": 1.7, "HSE06-D3(BJ)": 2.12}, "band_edges_from_the_vacuum_eV": {"r²SCAN+rVV10": {"highest_filled": -5.23, "lowest_empty": -3.53}, "HSE06-D3(BJ)": {"highest_filled": -5.47, "lowest_empty": -3.34}}, "dipole_e_Å": 0.04}, {"state": "the arriving gas", "is": "a molecule of H₂O₂", "lengths_Å": {"O81–O82": 1.45}, "stiff_vibrations_per_cm": [1335, 1441, 3755, 3759], "bonded_neighbours_Å": {"O81": "H83 0.97, O82 1.45", "O82": "H84 0.97, O81 1.45"}, "loewdin_charges_e": {"O81": -0.36, "O82": -0.36, "mean of all atoms": 0.04}, "homo_lumo_gap_eV": {"r²SCAN+rVV10": 5.96, "HSE06-D3(BJ)": 7.36}}, {"state": "the path's start", "is": "a minimum", "energy_eV": -0.29, "lengths_Å": {"O81–O82": 1.45, "Ge49–O81": 3.9, "Si41–O82": 3.31, "Ge49–Si41": 2.39}, "stiff_vibrations_per_cm": [1363, 1424, 2011, 2105, 2159, 3633, 3672], "bonded_neighbours_Å": {"Si41": "Si37 2.35, Si50 2.35, Si34 2.38, Ge49 2.39", "Ge49": "H73 1.54, Si41 2.39, Si48 2.39, Si52 2.44", "O81": "H83 0.97, O82 1.45", "O82": "H84 0.97, O81 1.45"}, "loewdin_charges_e": {"Si41": 0.06, "Ge49": 0.04, "O81": -0.34, "O82": -0.35, "mean of all atoms": 0.04}, "gap_eV": {"r²SCAN+rVV10": 1.69, "HSE06-D3(BJ)": 2.12}, "dipole_e_Å": -0.01}, {"state": "the saddle", "is": "a saddle", "energy_eV": 0.45, "lengths_Å": {"O81–O82": 1.75, "Ge49–O81": 3.77, "Si41–O82": 1.99, "Ge49–Si41": 2.39}, "imaginary_wavenumber_per_cm": 380, "stiff_vibrations_per_cm": [2003, 2106, 2162, 3703, 3706], "bonded_neighbours_Å": {"Si41": "O82 1.99, Ge49 2.39, Si34 2.40, Si50 2.45, Si37 2.46", "Ge49": "H73 1.55, Si48 2.39, Si41 2.39, Si52 2.43", "O81": "H83 0.97", "O82": "H84 0.97, Si41 1.99"}, "loewdin_charges_e": {"Si41": 0.3, "Ge49": -0.02, "O81": -0.48, "O82": -0.44, "mean of all atoms": 0.04}, "gap_eV": {"r²SCAN+rVV10": 1.01, "HSE06-D3(BJ)": 1.25}, "dipole_e_Å": 0.07}, {"state": "the path's end", "is": "a minimum", "energy_eV": -4.96, "lengths_Å": {"O81–O82": 2.82, "Ge49–O81": 3.84, "Si41–O82": 1.67, "Ge49–Si41": 2.37}, "stiff_vibrations_per_cm": [1635, 2050, 2162, 2175, 3674, 3855], "bonded_neighbours_Å": {"Si41": "O82 1.67, Si34 2.36, Si37 2.37, Ge49 2.37", "Ge49": "H73 1.54, Si48 2.35, Si41 2.37, Si52 2.44", "O81": "H83 0.96, H84 0.97", "O82": "Si50 1.65, Si41 1.67"}, "loewdin_charges_e": {"Si41": 0.6, "Ge49": 0.0, "O81": -0.72, "O82": -0.78, "mean of all atoms": 0.04}, "gap_eV": {"r²SCAN+rVV10": 1.85, "HSE06-D3(BJ)": 2.29}, "dipole_e_Å": 0.02, "other_bonds_since_the_reactants": "Si50–O82 and O81–H84 formed, and Si41–Si50 and O82–H84 parted"}]}, "structures": {"about": "Positions in Å of the reacting groups and the atoms that hold them, with the vacuum along +z. The minima and saddles are r²SCAN+rVV10's. The slab is periodic in its plane, so two bonded atoms may be printed a cell apart.", "the path's start": "Si34 2.71 8.16 12.50; Si37 5.44 5.44 12.24; Si41 4.16 6.73 13.73; Si48 1.41 3.98 13.71; Ge49 3.23 4.91 14.96; Si50 5.97 7.65 14.93; Si52 4.96 3.18 14.94; H73 2.85 5.24 16.42; O81 2.26 7.62 17.59; O82 2.68 8.17 16.32; H83 2.25 6.68 17.38; H84 3.62 8.36 16.50", "the saddle": "Si34 2.71 8.14 12.51; Si37 5.41 5.51 12.32; Si41 4.10 6.80 13.94; Si48 1.41 3.96 13.71; Ge49 3.23 4.84 14.99; Si50 6.15 7.65 14.96; Si52 4.97 3.14 14.94; H73 2.79 5.15 16.44; O81 2.09 8.17 16.33; O82 3.61 7.95 15.49; H83 1.85 7.23 16.31; H84 4.09 7.72 16.30", "the path's end": "Si34 2.67 8.15 12.47; Si37 5.44 5.49 12.29; Si41 3.99 6.66 13.74; Si48 1.36 3.92 13.67; Ge49 3.12 4.82 14.95; Si50 6.33 7.82 15.25; Si52 4.94 3.19 14.95; H73 2.74 5.24 16.38; O81 2.52 8.26 16.54; O82 4.74 7.45 15.00; H83 2.17 7.49 17.00; H84 3.38 7.98 16.21"}, "notes_on_the_results": {"doubts": ["By the path's end, Si41–Si50 and O82–H84 parted too. The search didn't ask for that, and the energies include it."]}, "run_times": ["r²SCAN+rVV10 relaxation, with the learned potential PET-MAD choosing the steps, 13 runs (80 to 84 atoms): 42 to 187 s each on 16 vCPUs (AMD EPYC, AMD EPYC 9755, Intel Xeon, Intel Xeon 6975P-C).", "r²SCAN+rVV10 single point, with a search for lower electronic states, 19 runs (80 to 84 atoms): 64 to 622 s each on 16 vCPUs (AMD EPYC, Intel Xeon, Intel Xeon 6975P-C, Intel Xeon Platinum 8488C).", "search for the step's paths with the learned potential PET-MAD and D3(BJ), 2 runs (84 atoms): 3,105 to 5,792 s each on 16 vCPUs (AMD EPYC).", "starts for a second search with the learned potential PET-MAD and D3(BJ), 2 runs (84 atoms): 271 to 281 s each on 8 vCPUs (AMD EPYC).", "searches for saddles and their ends with a learned potential, and not DFT, 2 runs (84 atoms): 147 to 219 s each on one shared H100.", "r²SCAN+rVV10 relaxation of a molecule in the DFT code, with the learned potential PET-MAD choosing the steps (4 atoms): 34 s on 8 vCPUs (Intel Xeon).", "r²SCAN+rVV10 single point of a molecule in the DFT code, with a search for lower electronic states, 2 runs (4 atoms): 22 s each on 8 vCPUs (AMD EPYC).", "r²SCAN+rVV10 search for saddles and their ends in the DFT code, with the learned potential PET-MAD choosing the steps, 2 runs (84 atoms): 1,175 to 16,076 s each on 16 vCPUs (Intel Xeon).", "search for the lowest product with the learned potential PET-MAD and D3(BJ) (84 atoms): 444 s on 16 vCPUs (AMD EPYC).", "rev-vdW-DF2 single point of a molecule in the DFT code, with a search for lower electronic states (4 atoms): 14 s on 8 vCPUs (AMD EPYC).", "RPBE single point of a molecule in the DFT code, with a search for lower electronic states (4 atoms): 11 s on 8 vCPUs (AMD EPYC).", "HSE06-D3(BJ) single point of a molecule in the DFT code, with a search for lower electronic states (4 atoms): 21 s on 8 vCPUs (AMD EPYC).", "ωB97M-V single point of a molecule in the DFT code, with a search for lower electronic states (4 atoms): 61 s on 8 vCPUs (AMD EPYC).", "rev-vdW-DF2 single point, with a search for lower electronic states, 3 runs (80 to 84 atoms): 34 to 120 s each on 16 vCPUs (AMD EPYC, Intel Xeon).", "RPBE single point, with a search for lower electronic states, 3 runs (80 to 84 atoms): 42 to 65 s each on 16 vCPUs (Intel Xeon, Intel Xeon 6975P-C).", "HSE06-D3(BJ) single point, with a search for lower electronic states (80 atoms): 14 s on one H200.", "ωB97M-V single point, with a search for lower electronic states (80 atoms): 34 s on one H200.", "HSE06-D3(BJ) single point, with a search for lower electronic states, 2 runs (84 atoms): 15 s each on one H100.", "ωB97M-V single point, with a search for lower electronic states, 2 runs (84 atoms): 38 to 48 s each on one H100.", "r²SCAN+rVV10 force constants by finite differences in the DFT code, 7 runs (80 to 84 atoms): 419 to 3,123 s each on 16 vCPUs (AMD EPYC, Intel Xeon, Intel Xeon 6975P-C).", "r²SCAN+rVV10 force constants by finite differences in the DFT code (4 atoms): 80 s on 8 vCPUs (AMD EPYC).", "rev-vdW-DF2 single points on 3 structures in the DFT code, with a search for lower electronic states (84 atoms): 267 s on 16 vCPUs (AMD EPYC).", "RPBE single points on 3 structures in the DFT code, with a search for lower electronic states (84 atoms): 96 s on 16 vCPUs (AMD EPYC).", "HSE06-D3(BJ) single points on 3 structures in the DFT code, with a search for lower electronic states (84 atoms): 48 s on one H100.", "r²SCAN+rVV10 single points on 3 structures in the DFT code, with a search for lower electronic states (84 atoms): 1,037 s on 16 vCPUs (Intel Xeon Platinum 8488C).", "single points of a molecule or a capped cluster in HSE06-D3(BJ), ωB97M-V, r²SCAN+rVV10, in a triple-zeta basis, in the DFT code, 4 runs (4 to 32 atoms): 7 to 331 s each on 8 vCPUs (AMD EPYC, Intel Xeon).", "search for open lines to the bond with the learned potential PET-MAD and D3(BJ) (84 atoms): 548 s on 16 vCPUs (Intel Xeon).", "search for an intact product with the learned potential PET-MAD and D3(BJ) (84 atoms): 384 s on 16 vCPUs (Intel Xeon)."]}